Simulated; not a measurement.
{"material": "amorphous Ag₂₁Te₇₉", "nominal_atomic_percent": {"Ag": 21.0, "Te": 79.0}, "how_its_cells_were_made": "The learned potential PET-MAD-S 1.6 cooled 6 melts of about 100 atoms (starting temperature 800 to 900 K) at 6.1 to 7 K/ps, under 1 GPa and with its pressure corrected to DFT's, to 45% of their starting temperature, and then to 300 K in a few ps. VASP, in r²SCAN+rVV10 without spin, then relaxed each glass's atoms and volume at 0 K. The melts were cooled under a load, which was chosen to bring six trial glasses near their measured densities. So fast a quench leaves more disorder than a real glass has, and the composition may really crystallise or unmix.", "cell": "Number 3 of 6. One cell's values scatter about the glass's.", "atoms_in_the_cell": {"Ag": 22, "Te": 81}, "structure": {"method": "A learned potential's quench, last relaxed in r²SCAN+rVV10 by our DFT code.", "cubic_cell_side_angstrom": 14.737, "positions_angstrom": {"Ag": [[5.12, 7.45, 10.28], [8.92, 11.2, 8.36], [7.0, 6.25, 0.21], [7.05, 2.12, 10.23], [0.77, 7.12, 3.55], [13.26, 11.5, 13.9], [1.92, 3.66, 14.26], [9.85, 1.77, 10.46], [5.9, 5.52, 4.0], [1.61, 3.47, 9.03], [13.42, 7.32, 14.37], [3.59, 2.78, 10.94], [2.53, 11.83, 2.45], [3.93, 9.51, 12.12], [11.13, 4.24, 6.99], [8.36, 8.74, 3.02], [9.67, 7.53, 10.83], [6.85, 0.32, 6.03], [5.38, 12.62, 1.12], [2.74, 9.37, 4.05], [1.93, 0.47, 5.24], [13.77, 6.37, 11.65]], "Te": [[11.9, 4.24, 13.63], [11.87, 8.31, 12.35], [11.37, 11.01, 1.07], [3.65, 4.02, 2.62], [1.36, 10.34, 11.24], [5.02, 12.9, 5.86], [12.98, 9.8, 8.52], [12.56, 1.89, 9.7], [0.62, 13.2, 6.67], [13.6, 2.79, 0.84], [13.63, 12.71, 3.68], [7.36, 4.7, 12.53], [7.13, 3.22, 6.13], [4.49, 7.52, 5.22], [5.52, 0.6, 1.67], [12.82, 5.83, 3.63], [13.73, 2.98, 6.72], [10.04, 8.39, 8.28], [2.06, 5.05, 4.96], [1.03, 14.18, 2.59], [10.13, 4.76, 11.14], [9.29, 9.8, 14.49], [0.51, 5.42, 7.41], [11.39, 6.87, 5.88], [12.21, 8.22, 2.15], [0.62, 14.29, 11.3], [2.87, 6.81, 11.92], [9.93, 4.45, 2.72], [8.74, 3.81, 8.46], [2.86, 1.13, 0.01], [8.56, 11.22, 4.12], [3.45, 0.32, 12.17], [12.78, 13.69, 9.96], [0.42, 5.64, 0.88], [5.99, 0.05, 8.77], [5.55, 4.51, 9.98], [4.24, 1.53, 4.0], [6.55, 10.52, 6.89], [10.03, 2.7, 4.97], [4.98, 11.32, 3.56], [6.78, 1.73, 13.07], [10.75, 0.29, 12.91], [5.79, 8.34, 1.71], [7.88, 10.31, 10.87], [1.73, 10.23, 6.65], [8.72, 14.06, 9.28], [7.29, 7.73, 12.16], [0.8, 9.56, 14.21], [2.99, 6.89, 1.33], [12.2, 0.38, 4.22], [0.05, 13.68, 14.37], [7.47, 7.56, 7.39], [9.35, 12.38, 12.5], [2.31, 11.97, 14.3], [5.39, 10.21, 14.45], [7.24, 4.11, 2.06], [3.21, 1.55, 7.85], [4.62, 4.1, 7.26], [4.29, 5.47, 14.01], [11.82, 0.56, 1.41], [6.63, 13.53, 13.41], [0.45, 9.73, 2.48], [13.59, 2.24, 12.36], [9.71, 14.68, 6.71], [14.03, 9.01, 6.07], [7.84, 0.47, 3.37], [9.64, 7.23, 1.03], [2.78, 7.51, 7.66], [5.45, 11.83, 11.09], [12.42, 4.95, 9.42], [8.46, 6.66, 4.91], [12.07, 11.07, 11.49], [9.1, 1.58, 14.72], [11.17, 10.68, 4.95], [0.73, 7.99, 9.93], [2.23, 13.61, 8.91], [0.41, 2.8, 4.34], [11.4, 12.06, 7.41], [0.99, 4.24, 11.63], [9.2, 13.12, 2.11], [4.69, 9.99, 8.93]]}}, "density": {"method": "The volume that VASP's r²SCAN+rVV10 gave after the learned potential's quench.", "known_error": "It was about 4% under the measured density in 32 chalcogenide glasses and films.", "g_per_cm3": 6.59}, "thermal_conductivity": {"method": "Calculated by the harmonic theory of Allen and Feldman, in r²SCAN+rVV10 without spin, by our plane-wave PAW DFT code. That relaxed the cell's atoms again at its volume, to 0.003 eV/Å, and found its force constants by perturbation theory, at 420 eV and Γ. They were interpolated to 4×4×4 wavevectors. The long-ranged forces of the Born charges are left out in this cell, where the filled and empty levels at that k-point, which may be a defect's, lie within 0.5 eV, and the levels there are smeared by 0.05 eV. A mode's diffusivity sums its couplings to the others by the heat flux, and we gave that sum's delta function a Gaussian's standard deviation of 0.26 meV, which is four spacings of the lower half of the modes. The modes have Bose–Einstein statistics, and the structure is frozen at every temperature. Anharmonicity, the long free paths of sound waves, any electrons' heat and a film's interfaces are left out.", "known_error": "It usually reads low, and it failed its check on changes. For about 35 chalcogenide glasses and films at room temperature, it gave a median of about 0.75 of the measured value, and 0.6 to 1.15 for eight in ten. Most bulk selenides read about 0.7, as did Ge₂Sb₂Te₅, the best-measured film, while one laboratory's films and two Te-rich glasses mostly read high. It followed the changes among bulk Ge–Ga–Se glasses, but among like tellurides it did worse than assuming none. Other temperatures are unchecked, and many such glasses soften or crystallise below 600 K.", "cautions": ["Some of these results are doubtful; see the notes after them."], "at_300_k_w_per_m_k": 0.194, "along_x_y_and_z_at_300_k_w_per_m_k": [0.183, 0.208, 0.19], "by_temperature_w_per_m_k": {"100 K": 0.182, "150 K": 0.189, "200 K": 0.192, "250 K": 0.193, "300 K": 0.194, "400 K": 0.194, "500 K": 0.195, "600 K": 0.195}, "notes_on_the_results": {"cautions": ["In this cell, some interpolated modes away from Γ are imaginary, and are left out."]}}, "run_times": ["r²SCAN+rVV10 relaxation, perturbation theory and Allen–Feldman sums in our DFT code (103 atoms): 4,446 s on 16 vCPUs (AMD EPYC)."]}